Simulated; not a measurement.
{"formula": "Sr2MgWO6", "space_group": "I4/m", "property": "point defect", "of": {"defect": "O vacancy", "site": ["O", "8h", 0.2238, 0.2946, 0]}, "method": {"name": "HSE06 supercell at one k-point, with the atoms held where r²SCAN left them after a search in PBEsol, and corrected for its size, with a higher spin's energy counted from its closed shell's by a second code", "program": "VASP 6.6.1, with our DFT code for the band gap and the permittivities, our DFT code for the energy of a higher spin against its closed shell, and pydefect 0.10.1 for the correction", "known_error": "Seven anion vacancies' levels were 0.5 eV from measured ones on average. None of those checks against measurement had a state whose energy was counted from its closed shell's by a second code, as one is here."}, "notes": ["In such a compound of W, HSE06's gap may be too wide as well as too narrow, and the levels' depths err with it.", "The remaining notes are on the crystal's structure and ground state.", "In a wide-gap oxide of Ti, V, Nb, Ta, Mo or W, the gap in r²SCAN is typically 0 to 15% below the measured edge of absorption, by our tests."], "caution": "Some of these results are doubtful; see the notes after them.", "values": {"host_band_gap_eV": 4.46, "stable_charges": [2, 1, 0], "further_charges_may_be_stable": true, "transition_levels": [{"charges": "+2/+1", "above_valence_band_eV": 3.53, "below_conduction_band_eV": 0.93}, {"charges": "+1/0", "above_valence_band_eV": 3.85, "below_conduction_band_eV": 0.61}]}, "structure": {"cell": {"a": 5.57, "c": 7.971}, "sites": [["Sr", "4d", 0, 0.5, 0.25], ["Mg", "2a", 0, 0, 0], ["W", "2b", 0, 0, 0.5], ["O", "4e", 0, 0, 0.259], ["O", "8h", 0.2238, 0.2946, 0]], "relaxed_in": "r²SCAN", "starting_structure": "a calculated one from the Materials Project"}, "ground_state": {"method": "r²SCAN", "program": "our DFT code", "energy_above_hull_meV_per_atom": 0, "magnetic_order": "none"}, "notes_on_the_results": {"notes": ["Charges from +2 to 0 were calculated, in a supercell of 60 atoms whose images lie 9.7 Å apart. There, at one mean-value k-point, away from Γ, VASP relaxed eight defect structures with PBEsol, and then, with r²SCAN, the best at each charge that the defect held. A relaxation stops, often at its first step in the second functional, once it is predicted to gain under 4 meV more in the first or 8 meV in the second, and that gain is counted. One that runs out of steps may have up to 50 meV left. The size correction (after Kumagai and Oba) uses a static permittivity of 19 to 22 by axis. Of two sites it is on the one that is lowest at a charge of +2, by 0.02 eV in PBEsol. Its other charges were started only there, and on another site its levels may differ.", "VASP then ran HSE06 on three of the defect's structures and on the perfect cell, with the atoms held. Those are the states that were stable in r²SCAN or might become so, and the hybrid hasn't tested any other charge. The valence-band top is the perfect cell's highest level, moved by r²SCAN's step from its k-point to the true top, and the gap of 4.5 eV is HSE06's by our DFT code. These values leave out spin–orbit coupling, which narrows the ground state's gap by 0.02 eV.", "As the Fermi level rises through the gap, the defect's charge goes from +2 to +1, then 0. (+2/+1) lies 3.53 eV above the valence-band top and 0.93 eV below the conduction-band bottom. (+1/0) lies 3.85 eV above the valence-band top and 0.61 eV below the conduction-band bottom. No negative state was found to be stable in the gap.", "Counting from the valence-band top, the study from r²SCAN's energies, in the same gap, has (+2/+1) at 3.46 eV; (+1/0) at 3.93 eV.", "At a charge of +2, its nearest W (at first 1.92 Å away) moves about 0.2 Å outwards, and its nearest Mg (at first 2.06 Å away) moves about 0.15 Å outwards. At a charge of +1, with one unpaired electron and 55% of the atoms' spin on one W, its nearest W (at first 1.92 Å away) moves about 0.05 Å outwards, and its nearest Mg (at first 2.06 Å away) moves about 0.1 Å outwards. At a charge of 0, with two unpaired electrons and 53% of the atoms' spin on one W, its nearest W (at first 1.92 Å away) moves by under 0.05 Å on average, and its nearest Mg (at first 2.06 Å away) moves about 0.05 Å outwards.", "Where a closed shell's last filled and first empty orbitals lay close in energy and were at least partly localised, our DFT code relaxed it in r²SCAN both without spin and as a triplet. For the charge of 0, where they lay 0.76 eV apart, the triplet was then relaxed in VASP too, and there it lies 0.03 eV higher than the closed shell. So the spin at 0 is unsure in r²SCAN. Our DFT code then ran HSE06 on both spins, each held at its own structure in r²SCAN. The higher spin's energy is VASP's for the closed shell plus our DFT code's difference, and its atoms' spins are our DFT code's, by Hirshfeld's partition. In HSE06 the triplet at 0 is 0.03 eV lower than the closed shell, and takes its place. That is too near for HSE06 to settle the spin. No state with opposed spins and no net moment was sought.", "No run was made at a negative charge, since the search stops where PBEsol shows no level of the defect's own for more electrons, so such a state isn't ruled out.", "Each charge's spin was chosen at a k-point that splits degenerate levels, and in PBEsol unless another came close there or a triplet was run as above, so a higher one may be the true one."]}, "run_times": {"this_property": ["Our DFT code, HSE06 single point with band energies (10 atoms, 4×4×4 k-mesh, bands at 5 k-points): 20 s on 16 vCPUs (AMD EPYC).", "Our DFT code, r²SCAN single point with band energies (10 atoms, 6×6×6 k-mesh, bands at 4 k-points): 6 s on 4 vCPUs (AMD EPYC).", "Our DFT code, r²SCAN DFPT Γ-point phonons, permittivity and Born charges with their ground state (10 atoms, 4×4×4 k-mesh, further k-points of its own for the field's response): 9 s on 16 vCPUs (AMD EPYC).", "pydefect, finite-size charge corrections, 9 runs: 2 to 3 s each on 4 vCPUs (AMD EPYC), summing to 23 s.", "Our DFT code, r²SCAN relaxation of a supercell's atoms, to compare its spins, 2 runs (59 atoms, 1 k-point): 81 s (2 steps) and 9.3 min (spin-polarised, 7 steps) on 4 vCPUs (Intel Xeon).", "Our DFT code, HSE06 single point of a supercell, to compare its spins, 2 runs (59 atoms, 1 k-point): 71 s and 2.4 min (spin-polarised) on 4 vCPUs (Intel Xeon).", "Its runs, timed or not, include those on the perfect crystal, and the semilocal search for the defect's structures."]}}